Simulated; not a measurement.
{"formula": "Y3Sc5", "space_group": "Pmm2", "property": "magnetic ground state among collinear orders", "method": {"name": "r²SCAN", "program": "dft", "known_error": "On metals with no moment on V to Ni or in an f shell in our tests, it told rightly whether a magnet has a net moment or is an antiferromagnet in 4 of 7, gave moments to 7 of 18 that have no magnetic order, and made weak magnets' moments several times too large. Its competing phases and elements may have used any of our builds. Put on one zero, their energies agreed within 0.13 meV per atom in nine of ten, but about one magnetic run in fifty ended in another state."}, "notes": ["The moments are spins alone, and a site's is that within a sphere whose radius is about 0.4 of its atom's shortest bond.", "A label such as Y1 counts that element's sites, in the structure's order.", "r²SCAN can give a metal moments that are too large, or that the real one lacks, and can choose the wrong order."], "caution": "Some of these results are doubtful; see the notes after them.", "values": {"magnetic_order": "ferromagnetic", "kind_of_order_is_decided_in_this_method": true, "net_moment_μB_per_formula_unit": 5.23, "magnetisation_T": 0.27, "site_moments_μB": {"Y1": 0.33, "Y2": 0.29, "Y3": 0.29, "Sc1": 0.48, "Sc2": 0.45, "Sc3": 0.42, "Sc4": 0.48, "Sc5": 0.49}, "spin_polarisation_at_fermi_level_percent": -5, "list_of_orders": [{"order": "parallel spins", "energy_meV_per_magnetic_atom": 0}, {"order": "spins opposed in none of the Sc1–Sc3 pairs at 3.26 Å, none of the Sc1–Sc2 pairs at 3.34 Å, all of the Y1–Y3 pairs at 3.68 Å, all of the Sc5–Y3 pairs at 5.08 Å, none of the Sc4–Sc5 pairs at 5.61 Å and none of the Sc3–Y3 pairs at 5.68 Å (0.2 μB on only 2/3 of the Y)", "energy_meV_per_magnetic_atom": 4.8}, {"order": "spins opposed in none of the Sc1–Sc3 pairs at 3.26 Å, half of the Sc1–Sc2 pairs at 3.34 Å, half of the Sc5–Y3 pairs at 5.08 Å, none of the Sc4–Sc5 pairs at 5.61 Å and none of the Sc3–Y3 pairs at 5.68 Å (0.2 μB on only 1/3 of the Y)", "energy_meV_per_magnetic_atom": 8.5}, {"order": "spins opposed in all of the Sc1–Sc3 pairs at 3.26 Å, none of the Y1–Y3 pairs at 3.68 Å, none of the Sc5–Y3 pairs at 5.08 Å, all of the Sc4–Sc5 pairs at 5.61 Å and all of the Sc3–Y3 pairs at 5.68 Å (0.2 to 0.5 μB on only 4/5 of the Sc)", "energy_meV_per_magnetic_atom": 9.7}]}, "structure": {"cell": {"a": 3.435, "b": 5.505, "c": 11.874}, "sites": [["Y", "1a", 0, 0, 0], ["Y", "1b", 0, 0.5, 0.1778], ["Y", "1c", 0.5, 0, 0.2739], ["Sc", "1a", 0, 0, 0.5197], ["Sc", "1b", 0, 0.5, 0.6798], ["Sc", "1c", 0.5, 0, 0.7527], ["Sc", "1d", 0.5, 0.5, 0.4416], ["Sc", "1d", 0.5, 0.5, 0.9145]], "relaxed_in": "r²SCAN", "starting_structure": "a calculated one from the Alexandria database"}, "ground_state": {"method": "r²SCAN", "program": "dft", "energy_above_hull_meV_per_atom": 43}, "notes_on_the_results": {"notes": ["By their coarse meshes of k-points, the list's energies can be several meV off.", "The polarisation is averaged over about 0.1 eV, and is negative since it favours the minority spin.", "This is the lowest state found from 53 collinear starts. The list's distances and energies, per Y or Sc atom, are from rougher runs with fewer k-points, on the structure relaxed from parallel spins. With the full k-points, and relaxed only where that promised a gain, the best other state lies 4.2 meV per Y or Sc atom higher. The list leaves out further states, from +9.8 up."]}}